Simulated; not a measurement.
{"formula": "HfO2", "space_group": "C2/m", "property": "electric field gradients and quadrupole couplings", "method": {"name": "r²SCAN", "program": "dft", "known_error": "In our tests on 74 crystals, 83 quadrupole couplings of various elements lay typically 10% from the measured ones, and within 25% four times in five, though small ones can be far off."}, "notes": ["The gradients are for atoms at rest. Vzz is the tensor's principal value of largest size. A coupling is the size of eQVzz/h, for the isotope's tabulated quadrupole moment Q (Stone, IAEA, INDC(NDS)-0833, 2021). A site's number counts its element's sites in the structure's order.", "Spin–orbit coupling is left out, which can move the gradients at and beside Hf. In our tests it moved some heavy elements' by next to nothing, and Bi's in Bi₂Se₃ by over half.", "The remaining notes are on the crystal's structure and ground state.", "The gap in r²SCAN is typically 20 to 30% too narrow, by our tests."], "caution": "Some of these results are doubtful; see the notes after them.", "values": {"sites": {"Hf1": {"Vzz_1e21_V_per_m2": 29.1, "asymmetry": 0.81, "isotope": "177Hf", "quadrupole_coupling_size_MHz": 2371, "highest_NQR_line_MHz": 473}, "Hf2": {"Vzz_1e21_V_per_m2": 15.2, "asymmetry": 0.06, "isotope": "177Hf", "quadrupole_coupling_size_MHz": 1238, "highest_NQR_line_MHz": 265}, "O1": {"Vzz_1e21_V_per_m2": -1.63, "asymmetry": 0.44, "Vzz_axis": "along a", "isotope": "17O", "quadrupole_coupling_size_MHz": 1.01, "highest_NQR_line_MHz": 0.293}, "O2": {"Vzz_1e21_V_per_m2": -0.89, "asymmetry": 0.88, "Vzz_axis": "at 82° to its shortest bond (to Hf)", "isotope": "17O", "quadrupole_coupling_size_MHz": 0.549, "highest_NQR_line_MHz": 0.148}}}, "structure": {"cell": {"a": 6.068, "b": 8.866, "c": 5.677, "beta": 121.26}, "sites": [["Hf", "2a", 0, 0, 0], ["Hf", "4h", 0, 0.1821, 0.5], ["O", "4i", 0.1762, 0, 0.7697], ["O", "8j", 0.2047, 0.1701, 0.2862]], "relaxed_in": "r²SCAN", "starting_structure": "a calculated one from the Alexandria database"}, "ground_state": {"method": "r²SCAN", "program": "dft", "energy_above_hull_meV_per_atom": 121, "magnetic_order": "none"}, "notes_on_the_results": {"notes": ["By Löwdin's projections, O1's p orbital along the axis of Vzz holds 1.69 electrons, and the two across it 1.65 each on average; O2's p orbital along the axis of Vzz holds 1.69 electrons, and the two across it 1.66 each on average. These counts move charge from anions to cations, so they compare only between sites with like neighbours, and to about 0.03 electron. In our tests an imbalance of under 0.2 electron followed the gradient poorly.", "Where the asymmetry is near 1, Vzz's sign and axis say little.", "The remaining notes are on the crystal's structure and ground state.", "The crystal lies 121 meV per atom above another structure of this formula, a measured one (COD 1528988) in space group P2_1/c."]}, "run_times": {"this_property": ["r²SCAN single point with electric field gradients (9 atoms, 288 k-points): 30 s on 4 vCPUs (Intel Xeon).", "r²SCAN single point (9 atoms, 288 k-points): 53 s on 4 vCPUs (Intel Xeon).", "Together these used 5.5 vCPU-minutes."]}}